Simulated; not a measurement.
{"fragment": "Ru(Me-amd)2(CO)2", "formula": "RuC10H18N4O2", "covered_by": "Me-amd*, 3 in the cell, or 1.9 a nm²", "abbreviations": {"Me-amd": "N,N'-dimethylacetamidinate, C4H9N2"}, "face": "Ru(0001)", "about": "Part of a network of reactions for the thermal atomic layer deposition of Ru on itself. The slab was cut from the crystal at rev-vdW-DF2's lattice (a = 2.711, c = 4.276 Å), and is 6.4 Å thick, with its lowest 50% of atoms held. In rev-vdW-DF2's tests of this slab with Cl, CO and an adatom, a finer k-mesh than the energies' moved an energy of adsorption by up to 0.01 eV (0.5%), a wider cell (where the site was the same) by 0.01 eV (0.6%), and more held layers by 0.07 eV (3.3%), where the percentages are of those energies' mean size.", "method": "Plane-wave PAW DFT in our DFT code. rev-vdW-DF2 made the structures and vibrations, from starts that learned potentials proposed, and r²SCAN+rVV10, optB88-vdW and RPBE are single points on those structures. optB88-vdW is close kin to rev-vdW-DF2, so their agreement shows little. RPBE has no dispersion, so it binds large fragments too weakly, to the slab and to each other. A star marks what is adsorbed. Energies are electronic, with no zero-point energy unless they say so. PET-MAD ran with D3 dispersion. The slab is Ru100, with its lowest 50 atoms held, in a cell of 1.59 nm² by 27.5 Å, with a dipole correction. Its k-mesh is 2×2 shifted for structures and 3×3 shifted for energies, which are extrapolated from a Gaussian smearing of 0.2 eV. Each energy had a search for lower electronic states. rev-vdW-DF2's also tested for a magnet, and the other methods have spin only where it found one. In a bond or a structure the slab's atoms are marked (s) and the layer's (l), and z is from the slab's highest atom under the layer alone. Atoms count as bonded within 1.22 times the sum of their covalent radii plus 0.1 Å, and hollows of different stacking aren't told apart. Wavenumbers are with the slab held still, so by the reduced mass the stretch of a bond to one of its atoms is too low, by up to about half where that atom is much the lighter. The layer is held still too, so the stretch of a heavy atom's bond to one of its light atoms can be several times too low. The layer's copies are spectators, and whatever the equation names is added to them. Every structure has that same count, which stay whole on the slab but are arranged anew, and its energy is taken against the layer alone, as its own search arranged it, which needn't be the lowest way. What is added can squeeze the spectators into the rest of a small cell, which can cost more than on a wide face at this coverage. Only a metal atom that is added, bare or in a complex, may bond to spectators, and not if one of its ligands is their like. Any other bond to one counts as another species, and so as another step. Whether such a layer would form, or last at a process's temperature, isn't tested here.", "the_layer_alone_in_rev-vdW-DF2": {"copies_by_their_bonds": {"N to 1 Ru; N to 2 Ru": 2, "N to 1 Ru (×2)": 1}}, "known_errors": ["Against 9 binding energies of H, O and small molecules on Ru, Rh and Ir, derived from measurements, the mean absolute error was 0.33 eV (29% of the mean size) in rev-vdW-DF2, 0.49 (43%) in r²SCAN+rVV10, 0.33 (29%) in optB88-vdW and 0.29 (25%) in RPBE. In rev-vdW-DF2, all of them were too strong. RPBE's error is mostly that of NH₃ and two alkanes, which it binds too weakly or not at all. In rev-vdW-DF2, 7 differences between them of over 0.2 eV (0.61 on average) were 25% off, and 100% had the right sign. So rev-vdW-DF2 missed our pass mark (0.2 eV and 25%, with differences under 50% off and 85% right in sign). Trends between faces are barely tested. No measured case had a halogen, a precursor or a large ligand, or was on Mo or a compound.", "In all 26 whole reactions that were checked against tabulated enthalpies (of metal halides, carbonyls and RuO₄), all four methods put the way from the gaseous precursor to the film too far uphill, by a mean 1.6 to 1.9 eV a molecule (47% to 57% of the mean size). Their spread doesn't show this error, and how it's shared among the steps is unknown.", "That check is of clean faces. Among spectators only two values were checked, water's binding among O on Ru and CO's barrier to burning among O on Rh (with 0.44 of a layer, against the measured 0.5), and the mean absolute error was 0.18 eV (20% of the mean size) in rev-vdW-DF2, 0.33 (37%) in r²SCAN+rVV10, 0.18 (21%) in optB88-vdW and 0.27 (30%) in RPBE. These are too few for a pass.", "A lower arrangement may exist. A fragment that is no step's reactant has seldom had such a start.", "Of 161 random states and tops on covered faces, a search twice as long from another seed found one lower by over 0.1 eV for 29 (18%), by 1.12 eV at most, and only a higher one for 25. It found one for 1 of the 2 that had none.", "In 14 random cases with no spin in the narrower cells, VASP's r²SCAN+rVV10 gave the saddles' heights over their two ends within 0.008 eV of this program's on average (1.0% of their mean size), and 0.04 eV at worst."], "search": "The learned potential PET-MAD relaxed 56 starts, and then 32 changes to the lowest. The starts brought the free molecule down onto the layer or into a hole in it, or took its poses from the clean face, so a lower form may lie behind a barrier. One more had DFT's state on the clean face, held while the spectators settled. Another learned potential relaxed the lowest again. DFT relaxed 6 of the proposed structures. The given state is from one that was taken from the path of a step.", "reaction": "Ru(Me-amd)2(CO)2(g) → Ru(Me-amd)2(CO)2*", "its_energy_eV": {"covered": {"rev-vdW-DF2": -3.44, "r²SCAN+rVV10": -4.24, "optB88-vdW": -3.6, "RPBE": 1.78, "range": "6.02 eV, 184% of their mean size (0.80 eV without RPBE)", "signs": "differ, but only by RPBE's"}, "clean": {"rev-vdW-DF2": -4.72, "r²SCAN+rVV10": -5.53, "optB88-vdW": -4.61, "RPBE": -0.78}}, "rise_from_the_clean_face_eV": {"rev-vdW-DF2": 1.28, "r²SCAN+rVV10": 1.29, "optB88-vdW": 1.01, "RPBE": 2.57, "range": "1.56 eV, 101% of their mean size (0.28 eV without RPBE)", "signs": "agree"}, "entrance": "PET-MAD pressed the molecule through the layer onto the slab and lifted it off in several ways, and DFT relaxed only the highest point of the lowest one or two, with the height of its centre held and springs that keep its bonds from stretching far, which can raise it. A point whose layer then moved by over 0.8 Å is passed over, so the easiest way in may be lower. It lay 5.3 Å from the slab, and at -0.21 eV against the free molecule in rev-vdW-DF2. So no clear barrier over the gas was seen, but the potential may hide one further in. The layer moved by up to 0.4 Å in that relaxation, so a point further in may lie higher.", "in_rev-vdW-DF2": {"bonded": "Ru to 2 Ru; N to 1 Ru (×3); H to 1 Ru; N to 2 Ru; C to 1 Ru", "bonded_on_the_clean_face": "Ru to 2 Ru; N to 1 Ru (×3); H to 1 Ru; N to 2 Ru; C to 1 Ru", "bonds_to_the_slab_Å": {"Ru1–Ru(s)": [2.73, 2.83], "N6–Ru(s)": [2.17], "N12–Ru(s)": [2.17], "H18–Ru(s)": [2.0], "N21–Ru(s)": [2.16, 2.28], "N27–Ru(s)": [2.12], "C34–Ru(s)": [1.98]}, "own_bonds_Å": {"C2–N6": 1.46, "N6–C7": 1.32, "C7–C8": 1.51, "Ru1–N12": 2.19, "C7–N12": 1.39, "N12–C13": 1.47, "C17–N21": 1.46, "Ru1–C22": 2.16, "N21–C22": 1.42, "C22–C23": 1.51, "Ru1–N27": 2.14, "C22–N27": 1.39, "N27–C28": 1.46, "Ru1–C32": 1.85, "C32–O33": 1.18, "Ru1–C34": 2.05, "C34–O35": 1.22}, "bader_charge_e": -1.2, "bader_charges_e": {"Ru1": 0.71, "C2": 0.33, "N6": -1.07, "C7": 0.92, "C8": 0.02, "N12": -1.03, "C13": 0.32, "C17": 0.31, "N21": -0.99, "C22": 0.66, "C23": 0.03, "N27": -1.01, "C28": 0.31, "C32": 0.81, "O33": -1.16, "C34": 0.62, "O35": -1.15}, "work_function_eV": {"the_layer_alone": 3.1, "with_it": 3.16}, "wavenumbers_cm-1": "58 71 94 95 111 123 134 152 167 172 184 198 202 214 220 223 230 231 242 254 271 297 307 317 328 341 358 367 385 406 412 418 431 443 465 471 504 508 524 539 539 551 558 600 605 762 777 931 953 986 1004 1004 1019 1037 1061 1076 1086 1090 1098 1103 1106 1126 1137 1239 1279 1306 1324 1345 1352 1368 1382 1385 1388 1394 1406 1410 1414 1419 1428 1437 1440 1447 1451 1478 1501 1579 1871 2643 2884 2895 2919 2932 2940 2945 2960 2967 2974 2995 3006 3007 3017 3030 3048 3061 3094", "to_the_nearest_spectators_Å": ["H20–H(l) 1.98", "H3–H(l) 2.07", "H5–C(l) 2.38"], "structure_Å": "Ru1 0.00 0.00 2.38; C2 -0.30 -4.37 3.01; H3 0.06 -5.16 2.34; H4 0.52 -4.06 3.67; H5 -1.08 -4.78 3.65; N6 -0.80 -3.28 2.18; C7 -1.36 -2.28 2.84; C8 -1.53 -2.39 4.34; H9 -1.93 -1.49 4.79; H10 -2.21 -3.23 4.58; H11 -0.57 -2.61 4.83; N12 -1.84 -1.17 2.16; C13 -2.97 -0.43 2.77; H14 -3.10 0.51 2.21; H15 -2.79 -0.15 3.82; H16 -3.91 -0.99 2.68; C17 2.29 -2.69 2.45; H18 1.82 -3.52 1.86; H19 1.68 -2.66 3.37; H20 3.32 -3.01 2.69; N21 2.23 -1.41 1.76; C22 2.11 -0.32 2.66; C23 2.86 -0.37 3.97; H24 3.91 -0.09 3.79; H25 2.44 0.33 4.70; H26 2.84 -1.37 4.43; N27 1.91 0.92 2.06; C28 2.26 2.10 2.85; H29 1.80 2.10 3.85; H30 1.90 2.99 2.31; H31 3.35 2.17 2.93; C32 -0.22 0.39 4.18; O33 -0.36 0.71 5.30; C34 -0.93 1.75 1.83; O35 -1.43 2.67 2.45; Ru(s) 0.79 -1.30 -0.01; Ru(s) -0.70 1.10 -0.02; Ru(s) -0.68 -3.60 0.04; Ru(s) -2.03 -1.28 -0.01; Ru(s) 2.05 -3.67 -0.12; Ru(s) 3.40 -1.29 -0.06; Ru(s) 2.05 1.09 -0.05; H(l) 4.88 -2.04 3.41; H(l) 1.56 -6.58 2.21; C(l) -3.18 -5.35 2.69"}, "run_times": ["a search for a fragment's layers with the learned potential PET-MAD (220 atoms): 5,787 s on 16 vCPUs (AMD EPYC).", "anneals by molecular dynamics, and relaxations with a learned potential, and not DFT (145 atoms): 132 s on one shared H100.", "relaxations with a learned potential, and not DFT, 2 runs (145 to 180 atoms): 2 to 3 s each on one shared H100.", "rev-vdW-DF2 relaxation of a slab in our DFT code, 10 runs (145 to 180 atoms): 208 to 2,611 s each on 16 vCPUs (AMD EPYC, Intel Xeon).", "rev-vdW-DF2 single point on a slab in our DFT code, with a search for lower electronic states, 4 runs (145 atoms): 99 to 959 s each on 16 vCPUs (AMD EPYC, Intel Xeon).", "a search for a fragment's poses with the learned potential PET-MAD (135 atoms): 962 s on 16 vCPUs (AMD EPYC).", "a search for a fragment's poses among spectators with the learned potential PET-MAD (180 atoms): 2,569 s on 16 vCPUs (AMD EPYC).", "a search for spectators' places around a held fragment with the learned potential PET-MAD (180 atoms): 304 s on 16 vCPUs (AMD EPYC).", "r²SCAN+rVV10 single point on a slab in our DFT code, with a search for lower electronic states, 4 runs (145 to 180 atoms): 498 to 829 s each on 16 vCPUs (AMD EPYC).", "optB88-vdW single point on a slab in our DFT code, with a search for lower electronic states, 4 runs (145 to 180 atoms): 142 to 260 s each on 16 vCPUs (AMD EPYC, Intel Xeon).", "RPBE single point on a slab in our DFT code, with a search for lower electronic states, 4 runs (145 to 180 atoms): 130 to 251 s each on 16 vCPUs (AMD EPYC, Intel Xeon).", "a run of our DFT code that needed more memory, 3 runs (145 to 180 atoms): 228 to 567 s each on 16 vCPUs (AMD EPYC, Intel Xeon).", "rev-vdW-DF2 single point on a slab in our DFT code, with a search for lower electronic states, 3 runs (145 to 180 atoms): 538 to 1,263 s each on 32 vCPUs (AMD EPYC, Intel Xeon).", "rev-vdW-DF2 force constants of an adsorbate by finite differences in our DFT code, 6 runs (180 atoms): 1,466 to 5,866 s each on 16 vCPUs (AMD EPYC, Intel Xeon).", "rev-vdW-DF2 relaxation with a molecule's height held in our DFT code, with the learned potential PET-MAD choosing the steps, 2 runs (180 atoms): 1,382 to 3,060 s each on 16 vCPUs (Intel Xeon)."]}